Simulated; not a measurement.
{"formula": "C8H8BF2LiN2O4", "space_group": "P2_1/m", "property": "orbital make-up of the electronic states", "method": {"name": "r²SCAN+rVV10, with Löwdin's projections of the states", "program": "our DFT code", "known_error": "In our tests on 61 crystals, our DFT code and VASP agreed within 0.05 eV on a centre and 1 point on a share nine times in ten, but another choice of orbitals often changes a share by 10 to 60% of itself, and typically moves a centre by 0.1 eV, or by 0.3 for an early metal's d and 0.7 for a metal's p."}, "notes": ["Our DFT code projects the states on free atoms' orbitals, made orthogonal by Löwdin's method, and our own script averages over energy, so counts and shares are approximate.", "A shell's centre is the mean energy of the middle 80% of its filled states, over all its element's atoms, and its marks are the means around their 10% and 90% points. Its count includes its share of the bonds, so a formally empty shell has one too.", "What a shell has below the lowest energy that is counted, as in the 2s bands of N, O and F, is left out, so its count can be short.", "Energies are from the valence-band top, and states are counted down to −12 eV. A shell may have gaps between its marks, so its centre is a mean and needn't be a level. Weight in a distant band can pull a mark far out, and the centre too.", "The shares of the highest filled and the lowest empty state are means over any states that are degenerate with them. Those within 0.3 eV can differ, since a flatter band nearby can outweigh that state.", "The rest of the states lies in shells that aren't named, such as most elements' outer s, or in no orbital, as between the atoms. Most metals' empty p shells aren't projected on, so their neighbours' counts and shares take in part of that weight.", "The remaining notes are on the crystal's structure and ground state.", "The gap in r²SCAN+rVV10 is typically 20 to 30% too narrow, by our tests."], "caution": "The crystal's structure or ground state is in some doubt; see the notes after the results.", "structure": {"cell": {"a": 6.195, "b": 15.369, "c": 6.029, "beta": 115.08}, "sites": [["Li", "2e", 0.1846, 0.25, 0.4285], ["B", "2e", 0.6415, 0.25, 0.9575], ["C", "4f", 0.0764, 0.6089, 0.3712], ["C", "4f", 0.1105, 0.5275, 0.03], ["C", "4f", 0.2271, 0.5539, 0.3006], ["C", "4f", 0.4305, 0.2002, 0.1634], ["O", "4f", 0.3341, 0.1568, 0.2631], ["O", "4f", 0.4493, 0.6729, 0.956], ["N", "4f", 0.0425, 0.1524, 0.571], ["H", "4f", 0.0667, 0.5854, 0.9148], ["H", "4f", 0.2443, 0.0092, 0.9956], ["H", "4f", 0.2696, 0.4957, 0.4158], ["H", "4f", 0.393, 0.5895, 0.3446], ["F", "2e", 0.5485, 0.25, 0.7046], ["F", "2e", 0.8874, 0.25, 0.0605]], "relaxed_in": "r²SCAN+rVV10", "starting_structure": "a measured one from the Crystallography Open Database"}, "values": {"filled_shells": {"B 2p": {"electrons_per_atom": 0.9, "centre_eV": -6.81, "lower_mark_eV": -8.6, "upper_mark_eV": -3.6}, "C 2p": {"electrons_per_atom": 2.6, "centre_eV": -4.15, "lower_mark_eV": -8.7, "upper_mark_eV": -1.3}, "O 2p": {"electrons_per_atom": 4.6, "centre_eV": -3.38, "lower_mark_eV": -8.0, "upper_mark_eV": -0.6}, "N 2p": {"electrons_per_atom": 3.6, "centre_eV": -2.28, "lower_mark_eV": -3.9, "upper_mark_eV": -1.2}, "H 1s": {"electrons_per_atom": 0.7, "centre_eV": -3.98, "lower_mark_eV": -9.0, "upper_mark_eV": -1.2}, "F 2p": {"electrons_per_atom": 5.5, "centre_eV": -4.12, "lower_mark_eV": -6.8, "upper_mark_eV": -2.5}}, "shares_within_0.3_eV_of_the_valence_band_top_percent": {"O 2p": 82, "C 2p": 9, "N 2p": 1, "the rest": 8}, "shares_within_0.3_eV_of_the_conduction_band_bottom_percent": {"O 2p": 48, "C 2p": 47, "F 2p": 1, "the rest": 3}, "shares_of_the_highest_filled_state_percent": {"O 2p": 80, "C 2p": 11, "N 2p": 1, "the rest": 7}, "shares_of_the_lowest_empty_state_percent": {"C 2p": 47, "O 2p": 47, "H 1s": 1, "F 2p": 1, "B 2p": 1, "the rest": 4}}, "ground_state": {"method": "r²SCAN+rVV10", "program": "our DFT code", "energy_above_hull_meV_per_atom": 226, "magnetic_order": "none"}, "notes_on_the_results": {"notes": ["The remaining notes are on the crystal's structure and ground state.", "Its volume ends 6% smaller than in the measured structure from which it began."]}, "run_times": {"this_property": ["Our DFT code, r²SCAN+rVV10 single point with density of states (52 atoms, 75 k-points, 400-point k-mesh for the density of states): 91 s on 16 vCPUs (AMD EPYC)."]}}